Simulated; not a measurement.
{"formula": "BaRhPdSn2", "space_group": "P4/nmm", "property": "relaxed structure and formation energy", "method": {"name": "r²SCAN", "program": "dft", "known_error": "On alloys and other crystals with few anions or none in our tests, it missed measured formation enthalpies by 0.05 eV per atom and volumes by 1.5% on average. Its competing phases and elements may have used any of our builds. Put on one zero, their energies agreed within 0.13 meV per atom in nine of ten, but about one magnetic run in fifty ended in another state."}, "notes": ["A learned potential took the relaxation's first steps, and DFT finished it. No distortion of lower symmetry was looked for, except any that an order of spins or orbitals brings, so the crystal may be unstable against one.", "The values with spin–orbit coupling rest on a further run, with no atom moved. All the others leave it out.", "The hull is built from a list of measured and predicted phases of these elements, in the same method. Most of those were relaxed by a learned potential and then loosely by DFT, which in a few left the potential's cell as it was.", "In our tests the cohesive energies of 22 transition metals missed by 0.4 eV per atom on average, and a compound carries its elements' errors in proportion.", "The states at the Fermi level are averaged over about 0.1 eV.", "A label such as Sn1 counts that element's sites, in the structure's order.", "Our list of phases has no other structure of this formula, so none was compared.", "r²SCAN puts grey tin, the reference for Sn, about 0.1 eV per atom too far below white tin, the metal (against the real difference in Mehl et al., arXiv:2010.07168). So a metal's formation energy can be about 0.1 eV too high for each Sn atom, as our fit to measured intermetallics also finds, with a wide scatter. That changes its energy above the hull only where elemental Sn is a competing phase."], "values": {"formation_energy_eV_per_atom": -0.705, "energy_above_hull_meV_per_atom": 2, "cohesive_energy_eV_per_atom": 4.33, "band_gap_eV": 0.0, "states_at_fermi_level_per_eV_per_atom": 0.45, "unenhanced_sommerfeld_coefficient_mJ_per_K2_per_mol_of_atoms": 1.05, "density_g_per_cm3": 8.12, "volume_Å3_per_atom": 23.88, "magnetic_order": "none", "formation_energy_with_spin_orbit_eV_per_atom": -0.703, "band_gap_with_spin_orbit_eV": 0.0, "states_at_fermi_level_with_spin_orbit_per_eV_per_atom": 0.45, "dimensions_of_bonding": 3, "is_polar": false, "nearest_neighbours_Å": {"Rh–Sn": 2.65, "Pd–Sn": 2.74, "Ba–Pd": 3.53}, "neighbours": {"Ba": "4 Pd at 3.53 Å, 8 Sn (4 at 3.56 and 4 at 3.67 Å) and 4 Rh at 3.61 Å [1 more Sn at 4.11 Å]", "Rh": "4 Sn at 2.65 Å, 4 Rh at 3.25 Å and 4 Ba at 3.61 Å", "Pd": "5 Sn (4 at 2.74 and 1 at 2.83 Å) and 4 Ba at 3.53 Å", "Sn1": "4 Pd at 2.74 Å, 4 Sn at 3.25 Å and 4 Ba at 3.67 Å [distorted cuboctahedron]", "Sn2": "4 Rh at 2.65 Å, 1 Pd at 2.83 Å and 4 Ba at 3.56 Å [1 more Ba at 4.11 Å]"}, "lowest_mixture_of_other_formulas": [{"formula": "BaPd2Sn2", "space_group": "P2_1/m", "share_of_atoms": 0.5, "formation_energy_eV_per_atom": -0.752, "structure_is_from": "OQMD"}, {"formula": "BaRh2Sn2", "space_group": "I4/mmm", "share_of_atoms": 0.5, "formation_energy_eV_per_atom": -0.663, "structure_is_by_analogy": true}], "energy_above_that_mixture_meV_per_atom": 2}, "structure": {"origin_choice": 2, "cell": {"a": 4.597, "c": 11.303}, "sites": [["Ba", "2c", 0.25, 0.25, 0.2464], ["Rh", "2a", 0.75, 0.25, 0], ["Pd", "2c", 0.25, 0.25, 0.6327], ["Sn", "2b", 0.75, 0.25, 0.5], ["Sn", "2c", 0.25, 0.25, 0.8828]], "relaxed_in": "r²SCAN", "before_relaxation": {"source": "a calculated one from the Open Quantum Materials Database", "space_group": "P4/nmm", "origin_choice": 2, "cell": {"a": 4.613, "c": 11.357}, "sites": [["Ba", "2c", 0.25, 0.25, 0.2451], ["Rh", "2a", 0.75, 0.25, 0], ["Pd", "2c", 0.25, 0.25, 0.6354], ["Sn", "2b", 0.75, 0.25, 0.5], ["Sn", "2c", 0.25, 0.25, 0.8817]]}}, "notes_on_the_results": {"notes": ["The formation energy is relative to bcc Ba, fcc Rh, fcc Pd (ferromagnetic in r²SCAN, unlike the real metal; the moments lower that metal by about 10 meV per Pd atom) and grey Sn.", "No lower state came from starting with parallel or opposed spins. The first, coarse run had moments, which died in the relaxation."]}, "run_times": {"relaxation_and_ground_state": ["The learned potential PET-MAD, first guess at the structure, which DFT may not use (10 atoms): 12 s on 4 vCPUs (Intel Xeon).", "r²SCAN single point, 8 runs: from 10 s (10 atoms, 128 k-points, light settings) to 31 s (20 atoms, 64 k-points, spin-polarised, light settings) on 4 vCPUs (AMD EPYC), summing to 2.5 min.", "r²SCAN single point, 2 runs (20 atoms, 64 k-points, spin-polarised, light settings): 14 to 21 s each on 16 vCPUs (AMD EPYC).", "r²SCAN relaxation, 2 runs (10 atoms, 192 k-points, spin-polarised, 8 steps): 20 to 23 s each on 16 vCPUs (AMD EPYC).", "r²SCAN single point with band energies (10 atoms, 196 k-points, bands at 101 k-points): 11 s on 16 vCPUs (AMD EPYC).", "r²SCAN single point with density of states (10 atoms, 147 k-points, 1,176-point k-mesh for the density of states): 9 s on 16 vCPUs (AMD EPYC).", "r²SCAN+SOC single point with density of states (10 atoms, 147 k-points, 1,176-point k-mesh for the density of states): 35 s on 16 vCPUs (AMD EPYC).", "Together these used 46 vCPU-minutes."]}}